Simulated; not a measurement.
{"formula": "MnV3O8", "space_group": "C2", "property": "band gap", "method": {"name": "HSE06, without phonons or spin–orbit coupling", "program": "dft", "known_error": "In our tests on 44 magnetic insulators of 3d metals, HSE06 missed the measured gap, mostly an edge of absorption, by 0.7 eV on average, and was usually too wide."}, "notes": ["Whether the gap is direct is judged in the zone of the magnetic cell, which is twice as large as the crystal's primitive cell and folds its bands.", "HSE06 can hold up moments and open a false gap in a compound that is really a metal, as many with one d electron or a mixed valence are.", "The remaining notes are on the crystal's structure and ground state.", "r²SCAN+U can choose the wrong magnetic order, or give one to a crystal that really has none."], "structure": {"cell": {"a": 8.254, "b": 8.232, "c": 8.087, "beta": 90}, "sites": [["Mn", "2a", 0, 0, 0], ["V", "2b", 0, 0.4555, 0.5], ["V", "4c", 0.2276, 0.7291, 0.2575], ["O", "4c", 0.1017, 0.8637, 0.1757], ["O", "4c", 0.115, 0.5816, 0.3696], ["O", "4c", 0.1384, 0.3282, 0.604], ["O", "4c", 0.1661, 0.1381, 0.8895]], "relaxed_in": "r²SCAN+U (U = 1.7 eV on Mn and 1 eV on V)", "starting_structure": "a calculated one from the Materials Project"}, "values": {"band_gap_eV": 2.22, "gap_type": "indirect", "least_direct_gap_eV": 2.27, "sizes_of_the_largest_moments_within_atomic_spheres_μB": {"Mn": 3.99, "V": 0.67}}, "ground_state": {"method": "r²SCAN+U", "program": "dft", "energy_above_hull_meV_per_atom": 90, "band_gap_eV": 0.87, "magnetic_order": "antiferromagnetic"}, "notes_on_the_results": {"notes": ["The remaining notes are on the crystal's structure and ground state.", "The crystal's relaxation began in space group P1 with 12 atoms in the primitive cell, and ended within 0.03 Å of the higher symmetry of space group C2.", "Another structure of this formula, one from the Materials Project in space group Cm, lies 43 meV per atom below the crystal."]}, "run_times": {"this_property": ["HSE06 single point with band energies (24 atoms, 16 k-points, bands at 5 k-points, spin-polarised): 77 s on 32 vCPUs (AMD EPYC)."]}}